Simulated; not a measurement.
{"series": "The residual resistivity of W (bcc) with Cl on sites of W", "what_changes": "their number", "about": "These values are gathered from the members' own records, and the series may have further members that aren't given here. A pair of members is compared in the methods that have both. The methods disagree on it if two put it in opposite orders, each by more than any stated margin, and it's otherwise too close to tell if one is within that margin. Signs are counted likewise. A percentage is null where the mean size is within the margin. Agreement between methods doesn't show that they're right.", "quantities": [{"quantity": "the residual resistivity, in µΩ·cm", "methods_and_checks": ["The Kubo–Greenwood formula on plane-wave DFT in VASP, with our own extrapolation from an added scattering rate η to none, in three random supercells of about 200 sites, with their atoms at rest after relaxations by a learned potential and then PBEsol. The cells' scatter leaves a value unsure by several per cent or more, in all the methods alike, so close members' order is unsure. We didn't calculate whether a crystal would hold so much disorder. We compared about 680 of our results with about 3 defects for each 100 sites, in PBEsol, with the dilute limit by another method and program, which they needn't match exactly. In hosts with ample carriers, about 530 defects with no spin gave a median of 0.99 times that limit, with four fifths between 0.78 and 1.22 times, and all between 0.3 and 2.5. Another 70 weak scatterers, whose limit is under 5 µΩ·cm, gave 0.8 to 2.3 times, and 34 that were run with spin 0.2 to 1.9. In semimetals and other hosts with few carriers, 46 gave 0.1 to 3.3 times. That leaves out the cases that we call unresolved and ten whose guests lay in another place, and no larger amount was compared. The functionals share these errors, so their spread is no bound on them. This method narrowly passed its lab check on crystals. r²SCAN (or PBEsol, for three with moments) was off by a factor of 1.32 on average, where our limit for passing is 1.35, against the measured residual resistivities of 21 crystals with 2 to 26% of vacancies or solutes. It gave 0.6 to 1.3 times the measured value, but 3.5 times for one nitride whose perfect crystal is unstable. It put in the right order all ten pairs that differ only in amount, and whose measured values differ by over 20%. None had interstitials or exchanged atoms, and none was of NiAl, TiN, Ru, Mo, Rh or Ir."], "members": [{"member": "3.0 for each 100 of all its sites", "note": "Spin–orbit coupling, which these values lack, raised the resistivity of a lone defect of their sort by 37% in our other runs.", "r²SCAN": 37.9, "PBEsol": 34.8, "LDA": 34.3}, {"member": "6.0 for each 100 of all its sites", "note": "Spin–orbit coupling, which these values lack, raised the resistivity of a lone defect of their sort by 37% in our other runs. In the relaxation up to 6 of a cell's atoms on sites moved by over 0.6 Å, so many of its defects may have changed their form, and the name says only how they began.", "r²SCAN": 72.7, "PBEsol": 66.0, "LDA": 63.9}, {"member": "12.0 for each 100 of all its sites", "note": "Spin–orbit coupling, which these values lack, raised the resistivity of a lone defect of their sort by 37% in our other runs. In the relaxation up to 10% of a cell's atoms on sites moved by over 0.6 Å, so the lattice has partly rebuilt itself, and the name says only how it began.", "r²SCAN": 127.0, "PBEsol": 119.0, "LDA": 115.0}], "agreement": {"margin": 2.0, "all methods": {"on_each_member's_sign": {"agree": 3, "disagree": 0}, "on_each_pair's_order": {"agree": 3, "disagree": 0}}, "PBEsol against r²SCAN": {"on_each_member's_sign": {"agree": 3, "disagree": 0}, "on_each_pair's_order": {"agree": 3, "disagree": 0}, "mean_difference": -5.93, "mean_absolute_difference_as_percent_of_the_mean_size": 7.5, "mean_absolute_difference_in_changes_between_members_as_percent_of_their_mean_size": 5.5}, "LDA against r²SCAN": {"on_each_member's_sign": {"agree": 3, "disagree": 0}, "on_each_pair's_order": {"agree": 3, "disagree": 0}, "mean_difference": -8.13, "mean_absolute_difference_as_percent_of_the_mean_size": 10.3, "mean_absolute_difference_in_changes_between_members_as_percent_of_their_mean_size": 9.4}}}]}